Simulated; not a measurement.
{"formula": "TlH2I4", "space_group": "P1", "property": "relaxed structure and formation energy", "method": {"name": "r²SCAN+rVV10", "program": "our DFT code", "known_error": "On molecular and organic crystals with hydrogen in our tests, none with a Hubbard U, it put 14 formation energies 0.1 eV per atom below their measured enthalpies, and made volumes 5% too small, on average. Its competing phases and elements may have used any of our builds. Put on one zero, their energies agreed within 0.13 meV per atom in nine of ten, but about one magnetic run in fifty ended in another state."}, "notes": ["The values with spin–orbit coupling rest on a further run, with no atom moved. All the others leave it out. In our tests on six compounds, our DFT code and VASP differed by 0.01 eV per atom on average in the coupling's effect on the formation energy.", "The hull is built from a list of measured and predicted phases of these elements, in the same method. Most of those were relaxed by a learned potential and then loosely by DFT, which in a few left the potential's cell as it was.", "Without spin–orbit coupling, which lowers free atoms of Tl, Pb, Bi and Po, the cohesive energy is too high.", "The formation energy leaves out zero-point energy, which matters with so much hydrogen.", "A label such as Tl1 counts that element's sites, in the structure's order.", "The formation energy is relative to hcp Tl, H₂ molecules and solid I₂.", "Our list of phases has no other structure of this formula, so none was compared.", "The gap of a halide in r²SCAN+rVV10 is typically 25 to 35% too narrow, by our tests."], "caution": "Some of these results are doubtful; see the notes after them.", "values": {"formation_energy_eV_per_atom": -0.162, "energy_above_hull_meV_per_atom": 58, "cohesive_energy_eV_per_atom": 2.0, "band_gap_eV": 1.26, "gap_is_direct": false, "least_direct_gap_eV": 1.51, "density_g_per_cm3": 4.7, "volume_Å3_per_atom": 36.06, "magnetic_order": "none", "formation_energy_with_spin_orbit_eV_per_atom": -0.142, "band_gap_with_spin_orbit_eV": 1.21, "least_direct_gap_with_spin_orbit_eV": 1.37, "dimensions_of_bonding": 1, "is_polar": true, "nearest_neighbours_Å": {"H–I": 1.63, "Tl–I": 2.8}, "neighbours": {"Tl1": "7 I at 3.45 to 3.74 Å", "Tl2": "4 I (2 at 2.80 and 2 at 2.85 Å) [TlI₄ tetrahedron, angles 102 to 116°]", "H1": "1 I at 1.63 Å, facing 1 I at 3.32 Å (I–H···I 111°, beyond van der Waals contact)", "H2 and H4": "1 I at 1.63 to 1.64 Å, facing 1 I at 2.82 to 2.86 Å (I–H···I 176 to 177°)", "H3": "1 I at 1.64 Å, facing 1 I at 2.63 Å (I–H···I 177°)", "I1, I5, I6 and I7": "1 H at 1.63 to 1.64 Å and 1 Tl at 3.45 to 3.74 Å", "I2": "1 H at 2.63 Å (bonded to another atom) and 2 Tl at 2.85 and 3.58 Å (Tl–I–Tl 77°)", "I3": "1 Tl at 2.80 Å", "I4": "2 Tl at 2.80 and 3.69 Å (113° apart)", "I8": "2 Tl at 2.85 and 3.46 Å (79° apart)"}, "lowest_mixture_of_other_formulas": [{"formula": "TlI3", "space_group": "Pnma", "share_of_atoms": 0.571, "formation_energy_eV_per_atom": -0.383, "structure_is_from": "the Materials Project"}, {"formula": "H2", "space_group": "I4/mmm", "share_of_atoms": 0.286, "formation_energy_eV_per_atom": -0.004, "structure_is_from": "the Materials Project"}, {"formula": "I2", "share_of_atoms": 0.143}], "energy_above_that_mixture_meV_per_atom": 58}, "structure": {"cell": {"a": 8.199, "b": 8.278, "c": 9.045, "alpha": 105.88, "beta": 104.17, "gamma": 111.89}, "sites": [["Tl", "1a", 0, 0, 0], ["Tl", "1a", 0.3291, 0.4556, -0.0632], ["H", "1a", -0.1274, 0.7788, 0.2723], ["H", "1a", 0.3984, 0.9813, 0.3616], ["H", "1a", 0.6776, 0.1708, 0.1371], ["H", "1a", 0.7367, 0.511, 0.5388], ["I", "1a", 0.3789, 0.1767, 0.4189], ["I", "1a", 0.4059, 0.1411, 0.8889], ["I", "1a", 0.434, 0.6451, 0.2797], ["I", "1a", 0.4813, 0.6826, 0.7759], ["I", "1a", 0.8397, 0.1805, 0.293], ["I", "1a", 0.9429, 0.7021, 0.6189], ["I", "1a", 0.9031, 0.6334, 0.1331], ["I", "1a", 0.9232, 0.2709, 0.7867]], "relaxed_in": "r²SCAN+rVV10", "before_relaxation": {"source": "a calculated one from the Alexandria database", "space_group": "P1", "cell": {"a": 8.649, "b": 8.862, "c": 9.457, "alpha": 102.17, "beta": 105.92, "gamma": 114.22}, "sites": [["Tl", "1a", 0, 0, 0], ["Tl", "1a", 0.382, 0.5095, 0.0146], ["H", "1a", 0.1502, 0.8922, 0.3366], ["H", "1a", 0.4977, 0.9925, 0.4206], ["H", "1a", 0.7754, 0.2546, 0.211], ["H", "1a", 0.783, 0.7161, 0.5244], ["I", "1a", 0.4719, 0.1649, 0.4931], ["I", "1a", 0.4823, 0.2395, 0.9975], ["I", "1a", 0.4925, 0.6969, 0.3424], ["I", "1a", 0.5141, 0.7393, 0.8544], ["I", "1a", 0.9364, 0.2302, 0.3291], ["I", "1a", 0.9672, 0.7243, 0.6493], ["I", "1a", 0.9692, 0.7019, 0.1995], ["I", "1a", 0.9902, 0.3207, 0.8468]]}}, "notes_on_the_results": {"notes": ["DFT reaches this structure both by itself and after a learned potential has taken the relaxation's first steps. No distortion of lower symmetry was looked for, except any that an order of spins or orbitals brings, so the crystal may be unstable against one.", "The crystal's relaxation moved far from the starting structure.", "Through its 7 I, Tl1 shares an edge with 1 Tl, and a corner with 1 Tl. Through its 4 I, Tl2 shares an edge with 1 Tl, and a corner with 1 Tl (Tl–I–Tl 113°).", "The strongest bonds, judged by their lengths, form chains, and the shortest contact between those is H–I at 2.63 Å. Between atoms other than H it is I–I at 3.78 Å.", "No moments survive from a start with parallel spins.", "The band gap is indirect, from the zone-boundary point k = (0, 0, 0.5) to Γ. The least direct gap lies at Γ. Here k is in the reciprocal axes of the conventional cell."]}, "run_times": {"relaxation_and_ground_state": ["The learned potential PET-MAD, first guess at the structure, which DFT may not use (14 atoms): 16 s on 4 vCPUs (AMD EPYC).", "Our DFT code, r²SCAN+rVV10 single point, 2 runs (14 atoms, 3×3×3 k-mesh, spin-polarised): 9 s each on 16 vCPUs (AMD EPYC).", "Our DFT code, r²SCAN+rVV10 single point (14 atoms, 18 k-points): 31 s on 4 vCPUs (Intel Xeon).", "Our DFT code, r²SCAN+rVV10 relaxation, 5 runs (14 atoms): from 11 s (80 k-points, 2 steps) to 2.5 min (3×3×3 k-mesh, 31 steps) on 16 vCPUs, summing to 4.3 min.", "Our DFT code, r²SCAN+rVV10 single point with band energies, 2 runs (14 atoms, 3×3×3 k-mesh): 17 s (bands at 14 k-points) and 44 s (bands at 92 k-points) on 16 vCPUs (Intel Xeon).", "Our DFT code, r²SCAN+rVV10+SOC single point with band energies (14 atoms, 18 k-points, bands at 13 k-points): 31 s on 16 vCPUs (Intel Xeon).", "Together these used 1.7 vCPU-hours."]}}